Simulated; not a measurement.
{"material": "amorphous Si₂₉In₂₀Te₅₁", "nominal_atomic_percent": {"In": 20.0, "Si": 29.0, "Te": 51.0}, "how_its_cells_were_made": "A learned potential (a NEP) cooled 6 melts of about 100 atoms (starting temperature 1200 K) at 0.7 K/ps, under 0.3 GPa, and another, PET-MAD, annealed them. VASP, in r²SCAN+rVV10 without spin, then relaxed each glass's atoms and volume at 0 K. The melts were cooled under a load, which was chosen to bring six trial glasses near their measured densities. So fast a quench leaves more disorder than a real glass has, and the composition may really crystallise or unmix.", "cell": "Number 3 of 6. One cell's values scatter about the glass's.", "atoms_in_the_cell": {"In": 20, "Si": 29, "Te": 51}, "structure": {"method": "A learned potential's quench, last relaxed in r²SCAN+rVV10 by our DFT code.", "cubic_cell_side_angstrom": 14.87, "positions_angstrom": {"In": [[8.75, 3.82, 9.31], [4.76, 5.77, 3.67], [10.54, 12.74, 10.74], [11.16, 2.62, 7.49], [2.96, 2.9, 10.61], [2.75, 4.21, 14.83], [10.63, 5.62, 12.91], [14.43, 5.96, 9.86], [11.56, 5.91, 7.05], [11.01, 7.68, 10.91], [2.0, 12.92, 12.87], [4.93, 8.27, 9.77], [5.55, 11.22, 13.16], [13.65, 7.75, 14.24], [14.13, 6.0, 3.72], [12.77, 0.17, 12.8], [12.27, 14.14, 7.32], [7.33, 6.09, 12.0], [6.51, 3.7, 4.39], [7.1, 5.52, 0.9]], "Si": [[5.93, 11.3, 5.37], [4.88, 12.33, 8.95], [4.46, 9.74, 6.31], [3.24, 10.93, 7.99], [1.18, 12.56, 3.45], [2.02, 9.99, 0.79], [6.83, 3.25, 14.43], [4.89, 12.1, 3.41], [1.27, 11.85, 7.02], [8.94, 5.99, 4.25], [13.21, 9.41, 7.19], [3.22, 13.74, 3.52], [8.69, 14.66, 5.08], [5.69, 14.52, 0.68], [8.48, 12.96, 3.44], [6.12, 12.91, 7.04], [5.14, 0.1, 6.56], [2.78, 9.16, 4.74], [9.53, 12.35, 14.67], [13.66, 3.28, 14.82], [5.63, 1.13, 8.59], [0.78, 2.92, 6.85], [3.06, 0.1, 5.54], [11.12, 10.89, 13.78], [8.29, 13.73, 7.24], [6.6, 12.76, 1.97], [0.97, 10.71, 4.94], [1.1, 14.14, 6.44], [14.51, 3.31, 12.64]], "Te": [[10.99, 8.77, 8.14], [8.49, 7.36, 14.22], [11.76, 9.37, 0.72], [5.12, 13.96, 13.15], [6.39, 10.81, 10.42], [2.39, 6.7, 4.88], [9.03, 13.98, 12.89], [5.55, 3.55, 8.96], [14.12, 11.43, 8.49], [4.6, 2.55, 13.47], [1.33, 5.16, 12.56], [4.31, 6.32, 0.9], [7.05, 7.5, 3.37], [14.39, 14.21, 4.41], [0.68, 3.26, 1.63], [3.06, 9.78, 13.39], [9.69, 10.02, 11.88], [8.58, 3.44, 12.48], [10.71, 1.11, 4.74], [0.35, 0.83, 8.26], [5.83, 7.85, 7.15], [8.2, 4.8, 6.36], [7.66, 1.19, 0.84], [12.29, 5.39, 0.41], [0.81, 7.87, 1.33], [7.45, 10.81, 0.51], [13.61, 3.44, 5.53], [1.76, 4.69, 8.38], [0.57, 12.07, 1.02], [9.91, 11.97, 7.96], [12.75, 3.89, 10.89], [10.53, 13.15, 2.0], [11.61, 0.5, 10.24], [13.44, 9.94, 4.68], [2.69, 2.57, 5.17], [3.85, 14.51, 9.81], [12.99, 12.14, 12.56], [13.9, 8.31, 11.49], [4.01, 9.81, 2.5], [2.32, 9.32, 9.64], [0.63, 1.0, 12.39], [8.88, 4.0, 2.66], [6.38, 0.85, 4.44], [4.63, 6.35, 11.73], [3.48, 0.52, 1.6], [8.02, 0.47, 9.16], [8.31, 10.72, 4.66], [11.11, 7.18, 4.29], [8.42, 6.92, 9.63], [12.02, 1.43, 0.33], [14.49, 7.27, 7.3]]}}, "density": {"method": "The volume that VASP's r²SCAN+rVV10 gave after the learned potential's quench.", "known_error": "It was about 4% under the measured density in 32 chalcogenide glasses and films.", "g_per_cm3": 4.86}, "thermal_conductivity": {"method": "Calculated by the harmonic theory of Allen and Feldman, in r²SCAN+rVV10 without spin, by our plane-wave PAW DFT code. That relaxed the cell's atoms again at its volume, to 0.003 eV/Å, and found its force constants by perturbation theory, at 300 eV and Γ. They were interpolated to 4×4×4 wavevectors, with the long-ranged forces of the Born charges. A mode's diffusivity sums its couplings to the others by the heat flux, and we gave that sum's delta function a Gaussian's standard deviation of 0.34 meV, which is four spacings of the lower half of the modes. The modes have Bose–Einstein statistics, and the structure is frozen at every temperature. Anharmonicity, the long free paths of sound waves, any electrons' heat and a film's interfaces are left out.", "known_error": "It usually reads low, and it failed its check on changes. For about 35 chalcogenide glasses and films at room temperature, it gave a median of about 0.75 of the measured value, and 0.6 to 1.15 for eight in ten. Most bulk selenides read about 0.7, as did Ge₂Sb₂Te₅, the best-measured film, while one laboratory's films and two Te-rich glasses mostly read high. It followed the changes among bulk Ge–Ga–Se glasses, but among like tellurides it did worse than assuming none. Other temperatures are unchecked, and many such glasses soften or crystallise below 600 K.", "at_300_k_w_per_m_k": 0.125, "along_x_y_and_z_at_300_k_w_per_m_k": [0.129, 0.126, 0.119], "by_temperature_w_per_m_k": {"100 K": 0.116, "150 K": 0.121, "200 K": 0.123, "250 K": 0.124, "300 K": 0.125, "400 K": 0.125, "500 K": 0.126, "600 K": 0.126}}, "dielectric_response": {"method": "Perturbation theory in r²SCAN+rVV10 by our DFT code, on one shifted k-point, with the ions' part from the harmonic modes at Γ. One soft mode can dominate that part in a cell.", "known_error": "These weren't checked against measurements, and defect levels in a quenched cell's gap can inflate them. In 99 chalcogenide cells the electronic constant was a median 6% above that of a method in VASP, and the static one 9%. In this cell, the program warned that the k-points may be too few for this response.", "electronic_dielectric_constant": 12.7, "static_dielectric_constant": 19.8, "mean_born_charges_e": {"In": 2.52, "Si": 1.13, "Te": -1.63}}, "run_times": ["r²SCAN+rVV10 relaxation, perturbation theory with a field and Allen–Feldman sums in our DFT code (100 atoms): 852 s on 16 vCPUs (AMD EPYC)."]}